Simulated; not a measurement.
{"formula": "Ba6Mn5O15", "space_group": "R32", "property": "effective masses", "method": {"name": "r²SCAN+U without spin–orbit coupling or phonons, as the bare bands' conductivity masses, averaged over each edge's carriers at 300 K", "program": "The DFT code and BoltzTraP2 26.3.1"}, "notes": ["A carrier's mass is the harmonic mean over directions.", "The distance to the next band is the least at one k-point, among the states within 0.1 eV of the edge.", "The moments are held in their order, which a real crystal may have lost at 300 K. Another order, even of nearly the same energy, can halve or double a heavy mass.", "Values are capped at 50 mₑ. A heavier mass is only rough, and the interpolation's noise can make it far too light.", "These masses can depend strongly on the U, and with the same U two codes differed by a quarter in one of our tests. Real carriers in such a crystal may hop as small polarons, which are left out.", "The remaining notes are on the crystal's structure and ground state.", "In our tests on oxides, the gap in r²SCAN with a U missed measured ones by 0.5 eV on average, and was about as often too wide as too narrow.", "r²SCAN+U can choose the wrong magnetic order, or give one to a crystal that really has none."], "caution": "Some of these results are doubtful; see the notes after them.", "structure": {"cell": {"a": 10.062, "c": 12.893}, "sites": [["Ba", "9d", 0.6467, 0, 0], ["Ba", "9e", 0.3325, 0, 0.5], ["Mn", "3a", 0, 0, 0], ["Mn", "6c", 0, 0, 0.2069], ["Mn", "6c", 0, 0, 0.4041], ["O", "9e", 0.8548, 0, 0.5], ["O", "18f", 0.007, 0.8532, 0.1257], ["O", "18f", 0.0072, 0.1516, 0.6861]], "relaxed_in": "r²SCAN+U (U = 1.7 eV on Mn)", "starting_structure": "a guess, made by putting other elements into another crystal's structure, and relaxing or resizing it with learned potentials"}, "values": {"electron_mass_mₑ": 3.2, "electron_masses_by_direction_mₑ": {"in the ab plane": 4.5, "along c": 2.0}, "electron_density_of_states_mass_mₑ": 4.3, "effective_density_of_conduction_states_at_300_K_per_cm3": 2.3e+20, "distance_to_the_next_conduction_band_of_its_spin_eV": 0.0, "hole_mass_mₑ": 41, "hole_masses_by_direction_mₑ": {"in the ab plane": "over 50", "along c": 17}, "hole_density_of_states_mass_mₑ": 19, "effective_density_of_valence_states_at_300_K_per_cm3": 2.1e+21, "distance_to_the_next_valence_band_of_its_spin_eV": 0.0}, "ground_state": {"method": "r²SCAN+U", "program": "dft", "energy_above_hull_meV_per_atom": 1, "magnetic_order": "antiferromagnetic"}, "notes_on_the_results": {"notes": ["Two bands of one spin meet at the conduction bottom.", "Holes: 150 mₑ in the ab plane and 16.8 along c, with a harmonic mean of 41.2. Their density-of-states mass, with all bands and valleys, is 19.4 mₑ. At the edge's own wavevector, the next band of its spin lies 0.05 eV lower. Among the states within 0.1 eV of the edge, that vertical distance falls to zero.", "The magnetic cell is twice as large as the crystal's primitive cell. That folds the bands, so the next band can be the same one, brought from another wavevector."], "on_the_method": {"known_error": "We have no test on magnets or on bands as narrow as its electrons' and holes', whose masses depend strongly on the functional and the U, and whose real carriers often hop as small polarons."}}, "run_times": {"this_property": ["r²SCAN+U single point with band energies, 7 runs (52 atoms, 4×4×4 k-mesh, spin-polarised): from 60 s (bands at 13 k-points) to 7.6 min (bands at 160 k-points) on 16 vCPUs, summing to 33 min.", "BoltzTraP2, band interpolation and Boltzmann transport (52 atoms, 20 bands, 125 irreducible k-points): 5 s on 4 vCPUs (Intel Xeon).", "Together these used 8.9 vCPU-hours."]}}